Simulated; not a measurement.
{"formula": "C7H11MnN5O7", "space_group": "P-1", "property": "refractive index and optical absorption", "method": {"name": "r²SCAN+rVV10 by independent particles, moved to HSE06's gap, without excitons, local fields, phonons or spin–orbit coupling", "program": "dft", "known_error": "We have no test on magnets, and in our tests on 54 other crystals with direct gaps over 1.2 eV, it missed the refractive index measured below the gap by 3% on average."}, "notes": ["In a magnet one shift for all transitions is crude, and those within an ion's own shell, which colour many such crystals, are missing. Local fields would lower the index and the absorption most for light polarised perpendicular to its chains.", "The onsets share the error of HSE06's gap. In our tests on eight chalcogenides of divalent manganese, HSE06 missed the measured gap by 0.3 eV on average, and was about 1 eV too narrow in the one oxide.", "Coordinates of k are in the reciprocal axes of the conventional cell.", "The remaining notes are on the crystal's structure and ground state.", "Without a U, the gap in r²SCAN+rVV10 of a compound with moments on an open d shell can be several times too narrow.", "r²SCAN+rVV10 can choose the wrong magnetic order, or give one to a crystal that really has none."], "caution": "The crystal's structure or ground state is in some doubt; see the notes after the results.", "structure": {"cell": {"a": 7.703, "b": 9.453, "c": 8.448, "alpha": 82.18, "beta": 86.58, "gamma": 72.57}, "sites": [["Mn", "2i", 0.2002, 0.1947, 0.0675], ["C", "2i", 0.0064, 0.4927, 0.9093], ["C", "2i", 0.0813, 0.9567, 0.9505], ["C", "2i", 0.1001, 0.7737, 0.465], ["C", "2i", 0.2543, 0.5411, 0.4493], ["C", "2i", 0.3071, 0.6355, 0.327], ["C", "2i", 0.3383, 0.3862, 0.4595], ["C", "2i", 0.5084, 0.4383, 0.2344], ["O", "2i", 0.0764, 0.3939, 0.1825], ["O", "2i", 0.0711, 0.8444, 0.8954], ["O", "2i", 0.0987, 0.3701, 0.8669], ["O", "2i", 0.2156, 0.0098, 0.9331], ["O", "2i", 0.2808, 0.0512, 0.2804], ["O", "2i", 0.3816, 0.9624, 0.642], ["O", "2i", 0.4604, 0.2037, -0.0166], ["N", "2i", 0.1207, 0.633, 0.5353], ["N", "2i", 0.2093, 0.7812, 0.3387], ["N", "2i", 0.2977, 0.2859, 0.5705], ["N", "2i", 0.4363, 0.5858, 0.2159], ["N", "2i", 0.4678, 0.3393, 0.3475], ["H", "2i", 0.0008, 0.8677, 0.51], ["H", "2i", 0.0469, 0.6072, 0.6349], ["H", "2i", 0.2136, 0.3187, 0.6644], ["H", "2i", 0.2596, 0.9516, 0.2941], ["H", "2i", 0.316, 0.9775, 0.7438], ["H", "2i", 0.3531, 0.1747, 0.5653], ["H", "2i", 0.4053, 0.0362, 0.3176], ["H", "2i", 0.4212, 0.8518, 0.642], ["H", "2i", 0.3862, 0.6087, 0.8512], ["H", "2i", 0.4258, 0.8707, 0.9829], ["H", "2i", 0.5065, 0.7147, 0.0894]], "relaxed_in": "r²SCAN+rVV10", "starting_structure": "a measured one from the Crystallography Open Database"}, "values": {"refractive_index_at_long_wavelengths": 1.65, "electronic_permittivity": 2.73, "refractive_index_at_589_nm": 1.68, "refractive_index_at_589_nm_by_polarisation": {"at 40° from a": 1.5, "at 45° from c": 1.71, "nearly perpendicular to the ac plane": 1.8}, "birefringence_at_long_wavelengths": 0.282, "birefringence_at_589_nm": 0.306, "abbe_number": 38, "onset_of_direct_absorption_at_1_per_μm_eV": 3.94, "onset_above_band_gap_eV": 0.11, "onset_of_direct_absorption_at_10_per_μm_eV": 5.42, "direct_absorption_at_589_nm_per_μm": 0, "efficiency_of_an_ideal_solar_cell_0.5_μm_thick_by_direct_absorption_percent": 0.1}, "ground_state": {"method": "r²SCAN+rVV10", "program": "dft", "energy_above_hull_meV_per_atom": 108, "magnetic_order": "antiferromagnetic"}, "notes_on_the_results": {"notes": ["Every transition is moved up by 1.89 eV, which makes the least direct gap 3.83 eV, as in HSE06. That is also its band gap, to within 0.02 eV.", "The transition across r²SCAN+rVV10's least direct gap, at the zone-boundary point k = (0, 0, 0.5), is forbidden or nearly so: its Kane energy 2|p|²/m is under 0.01 eV. The first transition at that point whose mean Kane energy is 1 eV or more lies 2.05 eV higher.", "Some polarisation reaches 1 per μm at 3.83 eV, and each has done so by 4.93 eV. But they don't all reach it at once until 5.21 eV.", "Up to 11 eV, the mean ε₂, smoothed, has 5 peaks, of which the lowest in energy and the most prominent are 3.1 at 6.0 eV, 3.0 at 7.7 eV, 1.6 at 9.5 eV and 1.9 at 10.0 eV.", "The remaining notes are on the crystal's structure and ground state.", "The crystal's relaxation moved far from the starting structure.", "Its volume ends 8% smaller and its cell's c ends 13% shorter than in the measured structure from which it began. The calculation leaves out thermal and zero-point expansion."]}, "run_times": {"this_property": ["HSE06 single point with band energies (62 atoms, 18 k-points, bands at 6 k-points, spin-polarised): 2.2 min on 32 vCPUs (AMD EPYC).", "r²SCAN+rVV10 single point with independent-particle optics, 2 runs (62 atoms, 75 k-points, spin-polarised): 3.6 min (1 k-point for the optics, 90 empty bands) and 75 min (155 empty bands) on 16 vCPUs (AMD EPYC).", "Together these used 22 vCPU-hours."]}}